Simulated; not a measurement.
{"formula": "ScZr2Co9", "space_group": "R-3m", "property": "relaxed structure and formation energy", "method": {"name": "r²SCAN", "program": "dft", "known_error": "On magnetic metals in our tests, it missed measured formation enthalpies by 0.08 eV per atom and volumes by 2% on average. Its competing phases and elements may have used any of our builds. Put on one zero, their energies agreed within 0.13 meV per atom in nine of ten, but about one magnetic run in fifty ended in another state."}, "notes": ["A learned potential took the relaxation's first steps, and DFT finished it. No distortion of lower symmetry was looked for, except any that an order of spins or orbitals brings, so the crystal may be unstable against one.", "The hull is built from a list of measured and predicted phases of these elements, in the same method. Most of those were relaxed by a learned potential and then loosely by DFT, which in a few left the potential's cell as it was.", "In our tests the cohesive energies of 22 transition metals missed by 0.4 eV per atom on average, and a compound carries its elements' errors in proportion.", "The states at the Fermi level are averaged over about 0.1 eV.", "A label such as Co1 counts that element's sites, in the structure's order.", "The formation energy is relative to hcp Sc (ferromagnetic in r²SCAN, unlike the real metal; the moments lower that metal by about 40 meV per Sc atom), ω-Zr (lower in r²SCAN than its usual form) and ferromagnetic fcc Co (lower in r²SCAN than its usual form).", "Our list of phases has no other structure of this formula, so none was compared.", "r²SCAN puts the magnetic metals Cr, Fe and Co too low in energy beside many of their compounds, so one that has been made can seem unstable, most of all where that element is among its competing phases. In our tests, the formation energies of CoSb, Co₂P, Zr₂Co, HfCo₂, FeGe, FeSi and Cr₃Si lay about 0.1 to 0.2 eV per atom above measured ones, but those of Pt's alloys with Cr or Fe (CrPt₃, FePt, FePt₃ and Fe₃Pt) lay about as far below.", "r²SCAN can give a metal moments that are too large, or that the real one lacks, and can choose the wrong order."], "structure": {"cell": {"a": 4.839, "c": 23.715}, "sites": [["Sc", "3a", 0, 0, 0], ["Zr", "6c", 0, 0, 0.1399], ["Co", "3b", 0, 0, 0.5], ["Co", "6c", 0, 0, 0.3314], ["Co", "18h", 0.1679, 0.8321, 0.2502]], "relaxed_in": "r²SCAN", "before_relaxation": {"source": "a calculated one from the Alexandria database", "space_group": "R-3m", "cell": {"a": 4.831, "c": 23.843}, "sites": [["Sc", "3a", 0, 0, 0], ["Zr", "6c", 0, 0, 0.1383], ["Co", "3b", 0, 0, 0.5], ["Co", "6c", 0, 0, 0.3352], ["Co", "18h", 0.1644, 0.8356, 0.2504]]}}, "values": {"formation_energy_eV_per_atom": -0.166, "energy_above_hull_meV_per_atom": 54, "cohesive_energy_eV_per_atom": 5.0, "band_gap_eV": 0.0, "states_at_fermi_level_per_eV_per_atom": 0.99, "unenhanced_sommerfeld_coefficient_mJ_per_K2_per_mol_of_atoms": 2.33, "density_g_per_cm3": 7.85, "volume_Å3_per_atom": 13.36, "magnetic_order": "ferromagnetic", "kind_of_order_is_decided_in_this_method": true, "net_moment_μB_per_formula_unit": 11.5, "dimensions_of_bonding": 3, "is_polar": false, "nearest_neighbours_Å": {"Co–Co": 2.38, "Zr–Co": 2.77, "Sc–Co": 2.79}, "neighbours": {"Sc": "18 Co (6 at 2.79 and 12 at 3.12 Å) and 2 Zr at 3.32 Å", "Zr": "12 Co (6 at 2.77, 3 at 2.86 and 3 at 2.97 Å), 3 Zr at 3.07 Å and 1 Sc at 3.32 Å", "Co1": "6 Co at 2.42 Å and 6 Zr at 2.86 Å [icosahedron]", "Co2": "9 Co (3 at 2.38, 3 at 2.45 and 3 at 2.80 Å) and 3 Sc at 2.79 Å", "Co3": "7 Co at 2.38 to 2.45 Å, 3 Zr (2 at 2.77 and 1 at 2.97 Å) and 2 Sc at 3.12 Å [icosahedron]"}, "lowest_mixture_of_other_formulas": [{"formula": "Zr6Co23", "space_group": "Fm-3m", "share_of_atoms": 0.725, "formation_energy_eV_per_atom": -0.195, "structure_is_from": "the Materials Project"}, {"formula": "ScCo2", "space_group": "Fd-3m", "share_of_atoms": 0.225, "formation_energy_eV_per_atom": -0.275, "structure_is_from": "the Materials Project"}, {"formula": "ScZr2Co3", "space_group": "P-3m1", "share_of_atoms": 0.05, "formation_energy_eV_per_atom": -0.339, "structure_is_from": "Alexandria"}], "energy_above_that_mixture_meV_per_atom": 54}, "notes_on_the_results": {"notes": ["The relaxed crystal is itself among the listed phases, one from Alexandria."]}, "run_times": {"relaxation_and_ground_state": ["The learned potential PET-OMat, first guess at the structure, which DFT may not use (12 atoms): 6 s on 4 vCPUs (Intel Xeon).", "r²SCAN single point, 2 runs (12 atoms, spin-polarised): 34 s (64 k-points) and 57 s (256 k-points, light settings) on 4 vCPUs (AMD EPYC).", "r²SCAN relaxation, 6 runs (spin-polarised): from 29 s (12 atoms, 256 k-points, 6 steps) to 47 s (12 atoms, 256 k-points, 10 steps) on 16 vCPUs (AMD EPYC), summing to 3.9 min.", "r²SCAN single point, 8 runs (12 atoms): from 15 s (256 k-points, light settings) to 69 s (256 k-points, spin-polarised, light settings) on 4 vCPUs, summing to 4.5 min.", "r²SCAN single point, 11 runs (spin-polarised): from 16 s to 51 s (both of those: 12 atoms, 256 k-points, light settings) on 16 vCPUs (AMD EPYC), summing to 4.9 min.", "r²SCAN single point with band energies (12 atoms, 500 k-points, bands at 154 k-points, spin-polarised): 23 s on 16 vCPUs (AMD EPYC).", "Together these used 2.8 vCPU-hours."]}}